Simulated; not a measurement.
{"formula": "CsPdAlF6", "space_group": "Pnma", "property": "phonon spectrum", "method": {"name": "harmonic phonons by finite displacements in r²SCAN", "program": "The DFT code for the forces and phonopy 4.13 for the interpolation, with our own scripts for the force constants and sums", "known_error": "In our tests of r²SCAN on magnetic insulators, mostly with a U, the highest optical frequency at Γ, without any longitudinal shift, was typically 1% from the measured one and at worst 35% (17 crystals), and the entropy, which lacks the spins' part, up to 22% too low (4)."}, "notes": ["The force constants are from frozen waves at 8 distinct wavevectors, on a superlattice that is at least 14 Å across.", "The LO–TO splitting is from Born charges and ε∞ found by perturbation theory with PBEsol+U, on the crystal as relaxed in PBEsol+U, with a U of 3.5 eV on Pd, so the longitudinal modes and the highest frequency are less sure than the rest.", "The optical frequencies at Γ are without the shift of the longitudinal modes.", "The sums over the modes are given whether or not the crystal survives to each temperature, and leave out anharmonicity, thermal expansion and the spins' part.", "An instability between the calculated wavevectors could be missed, as could a weak one to a uniform strain.", "The Debye temperature is that of a Debye spectrum with the same mean frequency, and can lie far from the usual one, which rests on the sound waves.", "The dispersion's lines are in the reciprocal axes of the conventional cell, and run from Γ up to the wave that doubles the primitive cell. A point with * is interpolated, which is least sure for the lowest branches, and can make a real mode imaginary. At ζ = 0 the longitudinal modes have their shift for that direction. Only the lowest and the highest modes are listed, and … stands for the rest.", "Wavevectors q are in the reciprocal axes of the conventional cell.", "The remaining notes are on the crystal's structure and ground state.", "r²SCAN can choose the wrong magnetic order, or give one to a crystal that really has none."], "caution": "Some of these results are doubtful; see the notes after them.", "structure": {"cell": {"a": 7.562, "b": 7.18, "c": 10.208}, "sites": [["Cs", "4c", 0.0009, 0.25, 0.3578], ["Pd", "4c", 0.2491, 0.25, 0.7496], ["Al", "4a", 0, 0, 0], ["F", "4c", 0.0008, 0.25, 0.0222], ["F", "4c", 0.4989, 0.25, 0.8482], ["F", "8d", 0.1676, 0.0172, 0.8754], ["F", "8d", 0.1696, 0.518, 0.1231]], "relaxed_in": "r²SCAN", "starting_structure": "a calculated one from the Materials Project"}, "values": {"has_imaginary_modes": null, "highest_frequency_cm-1": 689, "optical_frequencies_at_gamma_cm-1": [9, 33, 43, 49, 49, 50, 53, 54, 56, 56, 58, 60, 61, 67, 74, 84, 90, 91, 95, 96, 100, 104, 107, 112, 116, 118, 133, 133, 135, 136, 136, 139, 146, 148, 149, 153, 163, 171, 181, 187, 195, 200, 208, 211, 216, 223, 232, 237, 248, 249, 251, 254, 260, 264, 266, 279, 298, 304, 306, 306, 310, 315, 325, 330, 332, 332, 334, 344, 345, 361, 365, 368, 377, 379, 385, 394, 397, 399, 400, 401, 403, 410, 416, 419, 425, 427, 443, 453, 482, 553, 560, 579, 583, 584, 584, 585, 586, 592, 592, 633, 639, 644, 646, 646, 676], "highest_longitudinal_frequency_at_gamma_cm-1": 685, "frequencies_at_zone_boundary_cm-1": {"q = (0, 0, 1/2)": [23, 23, 35, 35, 42, 42, 50, 50, 52, 52, 53, 53, 59, 59, 69, 69, 72, 72, 76, 76, 89, 89, 94, 94, 103, 103, 123, 123, 129, 129, 131, 131, 132, 132, 140, 140, 142, 142, 172, 172, 178, 178, 187, 187, 210, 210, 220, 220, 223, 223, 232, 232, 250, 250, 263, 263, 267, 267, 289, 289, 303, 303, 318, 318, 322, 322, 329, 329, 333, 333, 344, 344, 365, 365, 376, 376, 383, 383, 390, 390, 400, 400, 401, 401, 420, 420, 421, 421, 448, 448, 450, 450, 556, 556, 584, 584, 588, 588, 588, 588, 612, 612, 642, 642, 646, 646, 674, 674], "q = (1/2, 0, 0)": [31, 31, 37, 37, 45, 45, 53, 53, 54, 54, 61, 61, 64, 64, 70, 70, 76, 76, 82, 82, 86, 86, 90, 90, 104, 104, 115, 115, 118, 118, 124, 124, 137, 137, 141, 141, 155, 155, 160, 160, 174, 174, 180, 180, 208, 208, 218, 218, 229, 229, 231, 231, 266, 266, 270, 270, 279, 279, 285, 285, 286, 286, 308, 308, 309, 309, 322, 322, 329, 329, 348, 348, 358, 358, 376, 376, 392, 392, 394, 394, 400, 400, 419, 419, 421, 421, 429, 429, 448, 448, 454, 454, 555, 555, 581, 581, 588, 588, 588, 588, 622, 622, 642, 642, 643, 643, 646, 646], "q = (1/2, 0, 1/2)": [35, 35, 43, 43, 45, 45, 50, 50, 57, 57, 59, 59, 62, 62, 63, 63, 68, 68, 87, 87, 89, 89, 98, 98, 103, 103, 106, 106, 116, 116, 129, 129, 138, 138, 154, 154, 154, 154, 160, 160, 160, 160, 185, 185, 208, 208, 216, 216, 229, 229, 241, 241, 254, 254, 265, 265, 282, 282, 283, 283, 292, 292, 306, 306, 311, 311, 326, 326, 329, 329, 349, 349, 358, 358, 369, 369, 396, 396, 397, 397, 400, 400, 414, 414, 417, 417, 429, 429, 449, 449, 471, 471, 557, 557, 580, 580, 584, 584, 586, 586, 592, 592, 642, 642, 646, 646, 666, 666], "q = (1/2, 1/2, 0)": [35, 35, 35, 35, 44, 44, 44, 44, 51, 51, 51, 51, 58, 58, 58, 58, 85, 85, 85, 85, 100, 100, 100, 100, 122, 122, 122, 122, 129, 129, 129, 129, 133, 133, 133, 133, 146, 146, 146, 146, 187, 187, 187, 187, 208, 208, 208, 208, 247, 247, 247, 247, 269, 269, 269, 269, 280, 280, 280, 280, 295, 295, 295, 295, 319, 319, 319, 319, 330, 330, 330, 330, 376, 376, 376, 376, 401, 401, 401, 401, 415, 415, 415, 415, 439, 439, 439, 439, 462, 462, 462, 462, 501, 501, 501, 501, 592, 592, 592, 592, 620, 620, 620, 620, 676, 676, 676, 676], "q = (0, 1/2, 0)": [36, 36, 42, 42, 48, 48, 50, 50, 54, 54, 55, 55, 60, 60, 69, 69, 76, 76, 76, 76, 86, 86, 90, 90, 103, 103, 111, 111, 123, 123, 138, 138, 139, 139, 146, 146, 151, 151, 171, 171, 188, 188, 192, 192, 198, 198, 204, 204, 231, 231, 250, 250, 256, 256, 260, 260, 288, 288, 290, 290, 306, 306, 314, 314, 316, 316, 319, 319, 334, 334, 334, 334, 375, 375, 383, 383, 384, 384, 400, 400, 405, 405, 413, 413, 415, 415, 454, 454, 457, 457, 474, 474, 492, 492, 513, 513, 584, 584, 584, 584, 614, 614, 634, 634, 674, 674, 687, 687], "q = (0, 1/2, 1/2)": [39, 39, 42, 42, 45, 45, 52, 52, 53, 53, 58, 58, 59, 59, 65, 65, 70, 70, 75, 75, 94, 94, 101, 101, 106, 106, 108, 108, 115, 115, 133, 133, 135, 135, 151, 151, 155, 155, 172, 172, 181, 181, 183, 183, 202, 202, 220, 220, 233, 233, 238, 238, 258, 258, 271, 271, 279, 279, 294, 294, 296, 296, 314, 314, 314, 314, 322, 322, 333, 333, 338, 338, 377, 377, 382, 382, 384, 384, 401, 401, 401, 401, 412, 412, 424, 424, 450, 450, 456, 456, 468, 468, 497, 497, 504, 504, 588, 588, 593, 593, 611, 611, 632, 632, 678, 678, 681, 681], "q = (1/2, 1/2, 1/2)": [40, 40, 40, 40, 47, 47, 47, 47, 50, 50, 50, 50, 62, 62, 62, 62, 79, 79, 79, 79, 106, 106, 106, 106, 110, 110, 110, 110, 126, 126, 126, 126, 136, 136, 136, 136, 150, 150, 150, 150, 192, 192, 192, 192, 204, 204, 204, 204, 242, 242, 242, 242, 273, 273, 273, 273, 283, 283, 283, 283, 293, 293, 293, 293, 319, 319, 319, 319, 329, 329, 329, 329, 377, 377, 377, 377, 402, 402, 402, 402, 414, 414, 414, 414, 438, 438, 438, 438, 462, 462, 462, 462, 503, 503, 503, 503, 584, 584, 584, 584, 626, 626, 626, 626, 676, 676, 676, 676]}, "dispersion_cm-1": {"(ζ, 0, 0)": {"ζ = 0": [0, 0, 0, 9, 33, 43, 49, 49, 50, 53, 54, 56, 58, 60, 61, 67, 67, "…", 644, 646, 646, 649, 676], "ζ = 1/4*": [21, 24, 32, 32, 41, 43, 48, 53, 53, 54, 54, 56, 58, 58, 65, 68, "…", 643, 646, 646, 647, 658], "ζ = 1/2": [31, 31, 37, 37, 45, 45, 53, 53, 54, 54, 61, 61, 64, 64, 70, 70, 76, 76, 82, 82, 86, 86, 91, 91, 104, 104, 115, 115, 118, 118, "…", 588, 588, 622, 622, 642, 642, 643, 643, 646, 646]}, "(0, ζ, 0)": {"ζ = 0": [0, 0, 0, 9, 33, 43, 49, 49, 53, 54, 56, 56, 58, 60, 61, 67, 67, "…", 639, 644, 646, 676, 685], "ζ = 1/4*": [22, 26, 32, 38, 44, 46, 49, 51, 53, 55, 58, 58, 59, 59, 69, 69, "…", 661, 661, 663, 668, 688], "ζ = 1/2": [36, 36, 42, 42, 48, 48, 50, 50, 54, 54, 55, 55, 60, 60, 69, 69, 76, 76, 76, 76, 86, 86, 90, 90, 103, 103, 111, 111, 123, 123, "…", 584, 584, 614, 614, 634, 634, 673, 673, 687, 687]}, "(0, 0, ζ)": {"ζ = 0": [0, 0, 0, 9, 33, 43, 49, 49, 50, 53, 54, 56, 56, 58, 60, 67, 72, "…", 644, 646, 646, 669, 676], "ζ = 1/4*": [16, 16, 23, 33, 34, 42, 47, 50, 50, 53, 55, 56, 56, 59, 59, "…", 643, 646, 646, 671, 676], "ζ = 1/2": [23, 23, 35, 35, 42, 42, 50, 50, 52, 52, 53, 53, 59, 59, 69, 69, 72, 72, 76, 76, 89, 89, 94, 94, 103, 103, 123, 123, 129, 129, "…", 588, 588, 612, 612, 641, 641, 646, 646, 674, 674]}}, "density_of_states": {"bin_width_cm-1": 40, "percent_of_modes": [3, 14, 9, 10, 5, 6, 6, 8, 6, 6, 8, 4, 1, 2, 5, 2, 4, 0]}, "mean_frequency_cm-1": 278, "mean_frequency_by_element_cm-1": {"Cs": 52, "Pd": 163, "Al": 462, "F": 304}, "debye_temperature_of_the_mean_frequency_K": 534, "widest_gap_cm-1": 7, "branch_groups": [{"branches": 72, "range_cm-1": [0, 349], "kinetic_energy_percent": {"F": 64, "Cs": 17, "Pd": 16}}, {"branches": 20, "range_cm-1": [355, 482], "kinetic_energy_percent": {"F": 83, "Al": 13}}, {"branches": 16, "range_cm-1": [489, 689], "kinetic_energy_percent": {"F": 59, "Al": 40}}], "zero_point_energy_meV_per_atom": 51.7, "vibrational_free_energy_meV_per_atom": {"50 K": 51, "100 K": 48, "200 K": 32, "298 K": 8, "600 K": -103, "1000 K": -309}, "vibrational_entropy_J_per_K_mol_atoms": {"50 K": 3.9, "100 K": 9.6, "200 K": 19.5, "298 K": 27.2, "600 K": 42.9, "1000 K": 55.2}, "isochoric_heat_capacity_J_per_K_mol_atoms": {"50 K": 5.8, "100 K": 11.0, "200 K": 17.6, "298 K": 20.8, "600 K": 23.7, "1000 K": 24.5}, "isochoric_specific_heat_at_298_K_J_per_g_K": 0.491, "mean_on_site_force_constant_N_per_m": {"Cs": 25, "Pd": 230, "Al": 390, "F": 134}, "rms_displacement_along_one_axis_at_298_K_Å": null, "rms_displacement_along_one_axis_at_0_K_Å": null, "rms_displacement_by_axis_at_298_K_Å": null}, "ground_state": {"method": "r²SCAN", "program": "dft", "energy_above_hull_meV_per_atom": 0, "magnetic_order": "antiferromagnetic"}, "notes_on_the_results": {"notes": ["The mode of 9 cm⁻¹ at Γ is within the calculation's noise of zero, and so might be imaginary.", "The zone's boundary is listed only where a wave doubles the cell. The softest mode there has 41% of its kinetic energy on Cs, 34% on F and 23% on Pd, and moves the atoms mostly along a.", "A mode at Γ or on the zone's boundary is too soft, beside the calculation's noise, to be sure of its frequency or that it's real, so the displacements are unsettled and may be far off, and the sums at 50 to 200 K are less sure than the rest.", "The forces are those of its calculated antiferromagnetic order at 0 K.", "The remaining notes are on the crystal's structure and ground state.", "The crystal's structure is within 0.1 Å of space group Imma.", "Without a U, the gap in r²SCAN of a compound with moments on an open d shell can be several times too narrow."]}, "run_times": {"this_property": ["r²SCAN single point, 140 runs (spin-polarised): from 31 s (36 atoms, 64 k-points) to 2.6 min (72 atoms, 32 k-points) on 16 vCPUs (AMD EPYC), summing to 4.0 h.", "PBEsol+U single point, 2 runs (spin-polarised): 11 s (18 atoms, 144 k-points) and 13 s (36 atoms, 24 k-points) on 16 vCPUs (AMD EPYC).", "PBEsol+U relaxation, 2 runs (36 atoms, spin-polarised): 32 s (72 k-points, 2 steps) and 47 s (24 k-points, 10 steps) on 16 vCPUs (AMD EPYC).", "PBEsol+U single point with band energies, 2 runs (18 atoms, 144 k-points, spin-polarised): 17 s (bands at 78 k-points) and 20 s (bands at 52 k-points) on 16 vCPUs (AMD EPYC).", "PBEsol+U DFPT permittivity and Born charges with their ground state (18 atoms, 72 k-points, further k-points of its own for the field's response, spin-polarised): 36 s on 16 vCPUs (AMD EPYC).", "phonopy, phonon spectrum and thermal properties from given force constants (36 atoms): 7 s on 4 vCPUs (AMD EPYC).", "phonopy, phonon density of states from given force constants (36 atoms): 3 s on 4 vCPUs (AMD EPYC).", "phonopy, phonon dispersion from given force constants (36 atoms): 2 s on 4 vCPUs (AMD EPYC).", "Together these used 64 vCPU-hours."]}}